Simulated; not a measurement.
{"material": "Pnma NiSi(001) on I4₁/amd YSi₂(103)", "family": "joints between two conductors", "design": {"substrate": "YSi2", "film": "NiSi", "fit": 1}, "method": "One abrupt interface between two stoichiometric slabs in vacuum, at 0 K, with the film strained to the substrate. Each crystal was relaxed beforehand in r²SCAN+rVV10 in VASP. The learned potential PET-MAD ranked its faces and endings, and with D3 chose the arrangement, and but for a ferromagnet set the film's thinning and inner displacements and each slab's far face, which DFT holds as they are. r²SCAN+rVV10 in our DFT code (PAW, 480 eV, dipole correction) relaxed up to 6 Å on each side of the interface, and the same atoms of each slab alone, for up to three pairs of endings. The values are those of the pair with the highest work of separation less what its two cuts cost in the potential.", "check_against_measurements": {"summary": "The works were compared with published values for 30 pairs. The 6 pairs of solid elements, whose values rest on estimated surface energies, were 0.27 J/m² off (root mean square), but the 24 of a metal on a carbide, nitride or boride, mostly measured as liquid drops and then raised by 28% (the median by which the solid metals' calculated surface energies exceed their liquids' measured surface tensions), were 1.3 J/m² too high on average, and their differences hardly beat predicting none (1.15 against 1.26 J/m²). The work functions of 41 faces, nearly all of elements, were 0.31 eV off, and 0.11 eV too low on average. Works between other compounds, and the distance, are unchecked. About a fifth of the library was added after this comparison: most of its magnets, ordered alloys and semimetals, every crystal of over 24 atoms, and those with Pr, Nd or a noble gas.", "properties": {"work of separation": {"bar": "missed, with an error in a change of 1.18 J/m², against a bar of 0.45 and 1.44 for predicting no change", "least_change_taken_as_resolved": "1.45 J/m²"}, "contact potential": {"bar": "missed, with an error in a change of 0.41 eV, against a bar of 0.30 and 0.82 for predicting no change", "least_change_taken_as_resolved": "0.45 eV"}}}, "warnings": ["Nothing tests whether the two crystals would react, or whether this interface could be grown. Other faces, endings or oxygen contents can give very different values."], "caution": "Some of these results are doubtful; see the notes after them.", "substrate": {"formula": "YSi2", "space_group": "I4_1/amd", "lattice_lengths_A": [3.953, 3.953, 14.593], "face": "(103)", "cells_in_the_ending": 1, "outer_planes_before_relaxing": "Si, YSi at 0.8 Å, YSi at 1.6 Å, Si at 2.3 Å", "bare_work_function_eV": 4.31}, "film": {"formula": "NiSi", "space_group": "Pnma", "lattice_lengths_A": [5.109, 3.329, 5.567], "face": "(001)", "cells_in_the_ending": 1, "outer_planes_before_relaxing": "Si, Ni at 0.6 Å, Ni at 1.3 Å, Si at 1.9 Å", "bare_work_function_eV": 4.72}, "fit": "9 cells of NiSi(001) on 4 of YSi₂(103), with [010] along [3-1-1], in 148.7 Å² and 276 atoms; the film is strained by +1.0% and −3.8% in the plane and +2.2% along its normal", "values": {"work_of_separation_J_per_m2": 2.23, "shortest_distance_across_A": 2.25, "contact_potential_eV": 0.41}, "standard_errors": {}, "definitions": {"work_of_separation_J_per_m2": "The energy to part the interface into two relaxed slabs, with the film still strained.", "shortest_distance_across_A": "The shortest distance between an atom of the substrate and one of the film.", "contact_potential_eV": "The film's work function less the substrate's, on the bare faces that join."}, "search": ["the learned potential PET-MAD, with D3's dispersion, relaxed 32 placings, and has a work of separation of 2.36 J/m² for this one", "YSi₂ ends, before relaxing and in one cell of its face, in Si, YSi at 0.8 Å, YSi at 1.6 Å, Si at 2.3 Å", "NiSi ends, before relaxing and in one cell of its face, in Si, Ni at 0.6 Å, Ni at 1.3 Å, Si at 1.9 Å"], "other_endings": [], "bonding": "shortest distance across 2.25 Å (Si–Si, the film's atom first); contacts within 1.17 times their covalent radii and 0.7 Å of both atoms' shortest: Si–Si 7.4 per nm² at 2.25–2.57 Å, Ni–Si 9.4 per nm² at 2.26–2.61 Å, Si–Y 5.4 per nm² at 2.78–3.09 Å, Ni–Y 2.0 per nm² at 2.99–3.25 Å", "structure": {"cell_A": [[1.976, 9.402, 0.0], [-15.811, 0.0, 0.0], [0.0, 0.0, 40.32]], "symbols": "Si Si Y Y Si Si Si Si Y Y Si Si Si Si Y Y Si Si Si Si Y Y Si Si Si Si Y Y Si Si Si Si Y Y Si Si Si Si Y Y Si Si Si Si Y Y Si Si Si Si Y Y Si Si Si Si Y Y Si Si Si Si Y Y Si Si Si Si Y Y Si Si Si Si Y Y Si Si Si Si Y Y Si Si Si Si Y Y Si Si Si Si Y Y Si Si Si Ni Ni Si Si Ni Ni Si Si Ni Ni Si Si Ni Ni Si Si Ni Ni Si Si Ni Ni Si Si Ni Ni Si Si Ni Ni Si Si Ni Ni Si Si Ni Ni Si Si Ni Ni Si Si Ni Ni Si Si Ni Ni Si Si Ni Ni Si Si Ni Ni Si Si Ni Ni Si Si Ni Ni Si Si Ni Ni Si Si Ni Ni Si Si Ni Ni Si Si Ni Ni Si Si Ni Ni Si Si Ni Ni Si Si Ni Ni Si Si Ni Ni Si Si Ni Ni Si Si Ni Ni Si Si Ni Ni Si Si Ni Ni Si Si Ni Ni Si Si Ni Ni Si Si Ni Ni Si Si Ni Ni Si Si Ni Ni Si Si Ni Ni Si Si Ni Ni Si Si Ni Ni Si Si Ni Ni Si Si Ni Ni Si Si Ni Ni Si Si Ni Ni Si Si Ni Ni Si Si Ni Ni Si Si Ni Ni Si Si Ni Ni Si", "substrate_atoms": 96, "positions_from_the_learned_potential_A": [[-11.86, 4.58, 7.35], [-11.86, 8.68, 7.91], [-9.89, 2.51, 8.2], [-9.89, 6.44, 8.81], [-11.86, 0.24, 8.75], [-11.86, 4.23, 9.61], [-11.86, 1.96, 10.37], [-11.86, 5.99, 11.14], [-11.86, 9.13, 11.12], [-9.88, 3.79, 11.92], [-9.88, 6.95, 11.89], [-11.86, 1.56, 12.64], [-9.88, 8.75, 13.39], [-11.85, 3.38, 14.16], [-11.88, 6.48, 14.16], [-9.88, 1.16, 14.86], [-9.85, 4.26, 14.99], [-9.94, 8.27, 15.63], [-9.93, 6.06, 16.47], [-11.86, 0.69, 17.03], [-11.76, 3.82, 17.28], [-11.91, 8.05, 17.95], [-9.99, 1.55, 18.18], [-10.08, 5.97, 18.8], [-7.91, 4.58, 7.35], [-7.91, 8.68, 7.91], [-5.93, 2.51, 8.2], [-5.94, 6.44, 8.81], [-7.9, 0.24, 8.75], [-7.91, 4.23, 9.61], [-7.91, 1.96, 10.37], [-7.91, 5.99, 11.14], [-7.91, 9.13, 11.12], [-5.93, 3.79, 11.92], [-5.93, 6.95, 11.89], [-7.91, 1.56, 12.64], [-5.93, 8.75, 13.39], [-7.87, 3.37, 14.17], [-7.9, 6.47, 14.16], [-5.92, 1.18, 14.96], [-5.9, 4.28, 15.04], [-5.93, 8.27, 15.64], [-5.86, 6.02, 16.62], [-7.99, 0.68, 17.14], [-7.91, 3.87, 17.35], [-7.92, 7.8, 17.7], [-6.11, 1.59, 18.35], [-5.64, 5.75, 19.03], [-3.96, 4.58, 7.35], [-3.95, 8.68, 7.91], [-1.98, 2.51, 8.2], [-1.98, 6.44, 8.81], [-3.95, 0.24, 8.75], [-3.96, 4.23, 9.61], [-3.96, 1.96, 10.37], [-3.96, 5.99, 11.14], [-3.96, 9.13, 11.12], [-1.98, 3.79, 11.92], [-1.98, 6.95, 11.89], [-3.95, 1.56, 12.64], [-1.98, 8.75, 13.39], [-3.94, 3.4, 14.15], [-3.94, 6.48, 14.18], [-2.01, 1.21, 14.9], [-1.97, 4.29, 15.07], [-1.91, 8.38, 15.69], [-1.93, 6.14, 16.53], [-3.9, 0.83, 17.24], [-3.94, 3.77, 17.3], [-3.95, 7.99, 17.73], [-1.6, 1.59, 19.2], [-1.49, 5.74, 18.87], [-0.01, 4.58, 7.35], [-0.0, 8.68, 7.91], [-13.84, 2.51, 8.2], [-13.84, 6.44, 8.81], [0.0, 0.24, 8.75], [-0.0, 4.23, 9.61], [-0.01, 1.96, 10.37], [-0.0, 5.99, 11.14], [-0.0, 9.13, 11.12], [-13.84, 3.79, 11.92], [-13.84, 6.95, 11.89], [0.0, 1.56, 12.64], [-13.83, 8.75, 13.39], [-0.0, 3.4, 14.14], [-0.01, 6.51, 14.16], [-13.84, 1.16, 14.83], [-13.82, 4.28, 15.01], [-13.86, 8.43, 15.69], [-13.85, 6.18, 16.38], [-0.15, 0.87, 17.17], [0.06, 3.85, 17.27], [0.05, 8.06, 18.02], [-13.8, 1.64, 17.87], [-13.58, 5.63, 18.61], [-12.03, 0.24, 32.97], [-13.19, 2.12, 32.42], [0.05, 2.65, 31.74], [-14.54, 0.76, 31.19], [-12.37, 1.95, 30.26], [-11.12, 0.05, 29.61], [-13.66, 0.58, 28.97], [-14.91, 2.47, 28.3], [-12.01, 0.24, 27.45], [-13.26, 2.13, 26.8], [0.02, 2.65, 26.12], [-14.54, 0.76, 25.47], [-12.37, 1.97, 24.59], [-11.16, 0.02, 23.9], [-13.59, 0.58, 23.26], [-14.84, 2.5, 22.73], [-12.02, 0.31, 21.52], [-13.11, 2.35, 21.31], [0.03, 2.56, 20.48], [-14.19, 0.85, 20.08], [-1.27, 1.28, 32.97], [-2.43, 3.16, 32.42], [-5.0, 3.69, 31.74], [-3.78, 1.8, 31.19], [-1.61, 2.99, 30.26], [-0.36, 1.1, 29.61], [-2.9, 1.62, 28.97], [-4.15, 3.51, 28.3], [-1.25, 1.28, 27.45], [-2.5, 3.17, 26.8], [-5.03, 3.7, 26.12], [-3.78, 1.8, 25.47], [-1.63, 2.98, 24.64], [-0.36, 1.08, 24.01], [-2.93, 1.62, 23.32], [-4.24, 3.49, 22.6], [-1.19, 1.35, 21.94], [-2.61, 3.01, 21.15], [-5.09, 3.77, 20.39], [-4.03, 1.85, 19.67], [-6.32, 2.33, 32.97], [-7.48, 4.21, 32.42], [-10.06, 4.74, 31.74], [-8.83, 2.85, 31.19], [-6.66, 4.03, 30.26], [-5.41, 2.14, 29.61], [-7.95, 2.67, 28.97], [-9.2, 4.56, 28.3], [-6.3, 2.32, 27.45], [-7.55, 4.22, 26.8], [-10.08, 4.74, 26.12], [-8.83, 2.85, 25.47], [-6.67, 4.04, 24.58], [-5.44, 2.1, 23.94], [-7.92, 2.6, 23.31], [-9.09, 4.55, 22.7], [-6.35, 2.18, 21.67], [-7.39, 4.19, 21.33], [-9.75, 4.45, 20.41], [-8.32, 2.64, 19.94], [-10.71, 6.51, 32.97], [-11.88, 8.38, 32.42], [1.36, 8.92, 31.74], [-13.22, 7.03, 31.19], [-11.05, 8.21, 30.26], [-9.8, 6.32, 29.61], [-12.34, 6.85, 28.97], [-13.59, 8.74, 28.3], [-10.69, 6.5, 27.45], [-11.94, 8.4, 26.8], [1.34, 8.92, 26.12], [-13.22, 7.03, 25.47], [-11.09, 8.18, 24.58], [-9.81, 6.34, 23.93], [-12.37, 6.74, 23.23], [-13.51, 8.74, 22.66], [-10.75, 6.27, 21.66], [-11.9, 8.3, 21.15], [1.5, 9.27, 20.44], [-13.63, 7.15, 20.3], [0.05, 7.55, 32.97], [-3.09, 0.03, 32.42], [-5.66, 0.56, 31.74], [-2.46, 8.07, 31.19], [-0.29, 9.26, 30.26], [0.96, 7.36, 29.61], [-1.58, 7.89, 28.97], [-4.8, 0.38, 28.3], [0.07, 7.55, 27.45], [-3.16, 0.04, 26.8], [-5.69, 0.56, 26.12], [-2.46, 8.07, 25.47], [-0.3, 9.26, 24.63], [0.94, 7.37, 23.88], [-1.52, 7.93, 23.26], [-4.76, 0.39, 22.56], [0.05, 7.65, 21.57], [-3.04, 0.26, 21.03], [-5.68, 0.36, 20.38], [-2.23, 8.01, 19.98], [-5.0, 8.6, 32.97], [-8.14, 1.07, 32.42], [-10.71, 1.6, 31.74], [-7.51, 9.12, 31.19], [-7.32, 0.9, 30.26], [-4.09, 8.41, 29.61], [-6.63, 8.94, 28.97], [-9.85, 1.43, 28.3], [-4.98, 8.59, 27.45], [-8.21, 1.08, 26.8], [-10.74, 1.61, 26.12], [-7.51, 9.11, 25.47], [-7.35, 0.87, 24.63], [-4.07, 8.46, 23.98], [-6.68, 8.88, 23.34], [-9.89, 1.44, 22.68], [-4.96, 8.59, 21.88], [-8.27, 0.88, 21.27], [-10.56, 1.97, 20.47], [-7.96, 9.32, 20.05], [-11.37, 3.37, 32.97], [-12.54, 5.25, 32.42], [0.7, 5.78, 31.74], [-13.88, 3.89, 31.19], [-11.71, 5.08, 30.26], [-10.46, 3.19, 29.61], [-13.0, 3.71, 28.97], [-14.25, 5.6, 28.3], [-11.35, 3.37, 27.45], [-12.6, 5.26, 26.8], [0.68, 5.78, 26.12], [-13.88, 3.89, 25.47], [-11.71, 5.11, 24.66], [-10.46, 3.22, 24.0], [-12.98, 3.82, 23.34], [-14.38, 5.59, 22.54], [-11.26, 3.58, 21.85], [-12.81, 5.1, 21.06], [0.48, 5.53, 20.23], [-13.91, 3.52, 19.6], [-0.61, 4.42, 32.97], [-1.78, 6.29, 32.42], [-4.35, 6.83, 31.74], [-3.12, 4.94, 31.19], [-0.95, 6.12, 30.26], [0.3, 4.23, 29.61], [-2.24, 4.76, 28.97], [-3.49, 6.65, 28.3], [-0.59, 4.41, 27.45], [-1.84, 6.31, 26.8], [-4.37, 6.83, 26.12], [-3.12, 4.94, 25.47], [-0.98, 6.14, 24.6], [0.26, 4.26, 23.99], [-2.28, 4.69, 23.31], [-3.45, 6.66, 22.7], [-0.67, 4.26, 21.79], [-1.79, 6.21, 21.28], [-4.29, 7.01, 20.49], [-3.29, 4.97, 20.07], [-5.66, 5.46, 32.97], [-6.83, 7.34, 32.42], [-9.4, 7.87, 31.74], [-8.17, 5.98, 31.19], [-6.0, 7.17, 30.26], [-4.75, 5.28, 29.61], [-7.29, 5.8, 28.97], [-8.54, 7.69, 28.3], [-5.64, 5.46, 27.45], [-6.89, 7.35, 26.8], [-9.42, 7.87, 26.12], [-8.17, 5.98, 25.47], [-5.99, 7.19, 24.65], [-4.77, 5.27, 23.95], [-7.26, 5.9, 23.3], [-8.61, 7.69, 22.53], [-5.62, 5.61, 21.77], [-6.89, 7.56, 21.07], [-9.48, 7.68, 20.36], [-7.94, 5.86, 19.95]], "relaxed_positions_A": [[-11.86, 4.58, 7.35], [-11.86, 8.68, 7.91], [-9.89, 2.51, 8.2], [-9.89, 6.44, 8.81], [-11.86, 0.24, 8.75], [-11.86, 4.23, 9.61], [-11.86, 1.96, 10.37], [-11.86, 5.99, 11.14], [-11.86, 9.13, 11.12], [-9.88, 3.79, 11.92], [-9.88, 6.95, 11.89], [-11.86, 1.56, 12.64], [-9.88, 8.75, 13.39], [-11.84, 3.39, 14.17], [-11.87, 6.52, 14.15], [-9.87, 1.15, 14.86], [-9.84, 4.28, 14.97], [-9.95, 8.3, 15.64], [-9.91, 6.09, 16.44], [-11.85, 0.72, 17.07], [-11.77, 3.81, 17.24], [-11.9, 8.1, 17.93], [-9.94, 1.56, 18.19], [-10.13, 5.96, 18.79], [-7.91, 4.58, 7.35], [-7.91, 8.68, 7.91], [-5.93, 2.51, 8.2], [-5.94, 6.44, 8.81], [-7.9, 0.24, 8.75], [-7.91, 4.23, 9.61], [-7.91, 1.96, 10.37], [-7.91, 5.99, 11.14], [-7.91, 9.13, 11.12], [-5.93, 3.79, 11.92], [-5.93, 6.95, 11.89], [-7.91, 1.56, 12.64], [-5.93, 8.75, 13.39], [-7.87, 3.36, 14.18], [-7.91, 6.5, 14.15], [-5.92, 1.16, 14.94], [-5.91, 4.31, 15.05], [-5.93, 8.25, 15.64], [-5.88, 6.03, 16.65], [-7.96, 0.63, 17.15], [-7.9, 3.84, 17.32], [-7.93, 7.82, 17.71], [-6.02, 1.52, 18.25], [-5.68, 5.75, 19.11], [-3.96, 4.58, 7.35], [-3.95, 8.68, 7.91], [-1.98, 2.51, 8.2], [-1.98, 6.44, 8.81], [-3.95, 0.24, 8.75], [-3.96, 4.23, 9.61], [-3.96, 1.96, 10.37], [-3.96, 5.99, 11.14], [-3.96, 9.13, 11.12], [-1.98, 3.79, 11.92], [-1.98, 6.95, 11.89], [-3.95, 1.56, 12.64], [-1.98, 8.75, 13.39], [-3.95, 3.4, 14.17], [-3.94, 6.51, 14.16], [-2.0, 1.22, 14.86], [-1.96, 4.31, 15.05], [-1.91, 8.39, 15.69], [-1.93, 6.15, 16.52], [-3.85, 0.83, 17.24], [-3.95, 3.8, 17.28], [-3.93, 7.95, 17.75], [-1.59, 1.51, 19.3], [-1.46, 5.75, 18.9], [-0.01, 4.58, 7.35], [-0.0, 8.68, 7.91], [-13.84, 2.51, 8.2], [-13.84, 6.44, 8.81], [0.0, 0.24, 8.75], [-0.0, 4.23, 9.61], [-0.01, 1.96, 10.37], [-0.0, 5.99, 11.14], [-0.0, 9.13, 11.12], [-13.84, 3.79, 11.92], [-13.84, 6.95, 11.89], [0.0, 1.56, 12.64], [-13.83, 8.75, 13.39], [0.02, 3.43, 14.15], [0.0, 6.56, 14.17], [-13.84, 1.18, 14.83], [-13.8, 4.33, 14.99], [-13.86, 8.52, 15.73], [-13.85, 6.27, 16.39], [-0.27, 0.96, 17.19], [0.1, 3.93, 17.21], [0.09, 8.06, 18.05], [-13.86, 1.66, 17.86], [-13.51, 5.61, 18.62], [-12.01, 0.24, 33.03], [-13.18, 2.12, 32.48], [0.06, 2.65, 31.8], [-14.52, 0.76, 31.25], [-12.35, 1.95, 30.32], [-11.1, 0.05, 29.67], [-13.64, 0.58, 29.02], [-14.89, 2.47, 28.36], [-11.99, 0.24, 27.51], [-13.24, 2.13, 26.86], [0.04, 2.65, 26.18], [-14.52, 0.76, 25.53], [-12.35, 1.95, 24.64], [-11.14, -0.02, 23.94], [-13.58, 0.57, 23.31], [-14.84, 2.5, 22.78], [-12.04, 0.32, 21.51], [-13.13, 2.36, 21.33], [0.05, 2.55, 20.55], [-14.23, 0.84, 20.09], [-1.25, 1.28, 33.03], [-2.42, 3.16, 32.48], [-4.99, 3.69, 31.8], [-3.76, 1.8, 31.25], [-1.59, 2.99, 30.32], [-0.34, 1.1, 29.67], [-2.88, 1.62, 29.02], [-4.13, 3.52, 28.36], [-1.23, 1.28, 27.51], [-2.48, 3.17, 26.86], [-5.01, 3.7, 26.18], [-3.76, 1.8, 25.53], [-1.61, 2.99, 24.69], [-0.34, 1.09, 24.08], [-2.92, 1.64, 23.37], [-4.22, 3.49, 22.63], [-1.19, 1.34, 22.0], [-2.58, 3.0, 21.19], [-5.07, 3.8, 20.45], [-4.02, 1.88, 19.7], [-6.3, 2.33, 33.03], [-7.47, 4.21, 32.48], [-10.04, 4.74, 31.8], [-8.81, 2.85, 31.25], [-6.64, 4.04, 30.32], [-5.39, 2.14, 29.67], [-7.93, 2.67, 29.02], [-9.18, 4.56, 28.36], [-6.28, 2.33, 27.51], [-7.53, 4.22, 26.86], [-10.06, 4.74, 26.18], [-8.81, 2.85, 25.53], [-6.66, 4.03, 24.64], [-5.43, 2.1, 23.97], [-7.91, 2.61, 23.35], [-9.09, 4.56, 22.72], [-6.36, 2.21, 21.66], [-7.41, 4.22, 21.3], [-9.8, 4.47, 20.47], [-8.41, 2.67, 19.95], [-10.69, 6.51, 33.03], [-11.86, 8.38, 32.48], [1.38, 8.92, 31.8], [-13.2, 7.03, 31.25], [-11.03, 8.21, 30.32], [-9.78, 6.32, 29.67], [-12.32, 6.85, 29.02], [-13.57, 8.74, 28.36], [-10.67, 6.5, 27.51], [-11.93, 8.4, 26.86], [1.36, 8.92, 26.18], [-13.2, 7.03, 25.53], [-11.08, 8.19, 24.63], [-9.78, 6.36, 23.98], [-12.35, 6.76, 23.3], [-13.52, 8.74, 22.72], [-10.75, 6.29, 21.7], [-11.92, 8.29, 21.18], [1.49, 9.23, 20.55], [-13.62, 7.16, 20.24], [0.07, 7.55, 33.03], [-3.07, 0.03, 32.48], [-5.64, 0.56, 31.8], [-2.44, 8.07, 31.25], [-0.27, 9.26, 30.32], [0.98, 7.37, 29.67], [-1.56, 7.89, 29.02], [-4.79, 0.38, 28.36], [0.09, 7.55, 27.51], [-3.14, 0.04, 26.86], [-5.67, 0.56, 26.18], [-2.44, 8.07, 25.53], [-0.29, 9.25, 24.67], [0.96, 7.33, 23.93], [-1.51, 7.93, 23.3], [-4.76, 0.39, 22.58], [0.05, 7.64, 21.61], [-3.04, 0.27, 21.07], [-5.68, 0.37, 20.39], [-2.24, 8.02, 20.02], [-4.98, 8.6, 33.03], [-8.12, 1.07, 32.48], [-10.7, 1.6, 31.8], [-7.49, 9.12, 31.25], [-7.3, 0.9, 30.32], [-4.07, 8.41, 29.67], [-6.61, 8.94, 29.02], [-9.84, 1.43, 28.36], [-4.96, 8.59, 27.51], [-8.19, 1.08, 26.86], [-10.72, 1.61, 26.18], [-7.49, 9.12, 25.53], [-7.34, 0.88, 24.67], [-4.05, 8.47, 24.03], [-6.68, 8.88, 23.37], [-9.89, 1.43, 22.72], [-4.96, 8.6, 21.9], [-8.27, 0.88, 21.3], [-10.57, 1.97, 20.53], [-7.98, 9.32, 20.06], [-11.35, 3.37, 33.03], [-12.52, 5.25, 32.48], [0.72, 5.78, 31.8], [-13.86, 3.89, 31.25], [-11.69, 5.08, 30.32], [-10.44, 3.19, 29.67], [-12.98, 3.71, 29.02], [-14.23, 5.6, 28.36], [-11.33, 3.37, 27.51], [-12.58, 5.26, 26.86], [0.7, 5.78, 26.18], [-13.86, 3.89, 25.53], [-11.69, 5.12, 24.7], [-10.44, 3.22, 24.04], [-12.98, 3.8, 23.39], [-14.35, 5.58, 22.56], [-11.28, 3.56, 21.9], [-12.79, 5.09, 21.08], [0.51, 5.54, 20.25], [-13.91, 3.5, 19.58], [-0.59, 4.42, 33.03], [-1.76, 6.29, 32.48], [-4.33, 6.83, 31.8], [-3.1, 4.94, 31.25], [-0.93, 6.12, 30.32], [0.32, 4.23, 29.67], [-2.22, 4.76, 29.02], [-3.47, 6.65, 28.36], [-0.57, 4.41, 27.51], [-1.82, 6.31, 26.86], [-4.35, 6.83, 26.18], [-3.1, 4.94, 25.53], [-0.98, 6.14, 24.65], [0.29, 4.29, 24.03], [-2.27, 4.68, 23.36], [-3.43, 6.66, 22.76], [-0.67, 4.28, 21.82], [-1.8, 6.22, 21.3], [-4.27, 6.98, 20.55], [-3.26, 4.96, 20.06], [-5.64, 5.46, 33.03], [-6.81, 7.34, 32.48], [-9.38, 7.87, 31.8], [-8.15, 5.98, 31.25], [-5.98, 7.17, 30.32], [-4.73, 5.28, 29.67], [-7.27, 5.8, 29.02], [-8.52, 7.69, 28.36], [-5.62, 5.46, 27.51], [-6.87, 7.35, 26.86], [-9.4, 7.87, 26.18], [-8.15, 5.98, 25.53], [-5.98, 7.18, 24.69], [-4.75, 5.25, 24.01], [-7.26, 5.89, 23.35], [-8.6, 7.68, 22.52], [-5.61, 5.61, 21.84], [-6.87, 7.54, 21.07], [-9.5, 7.67, 20.37], [-8.01, 5.87, 19.92]], "largest_force_eV_per_A": 0.032}, "notes_on_the_results": {"known_limit": "The crystals have begun to react or mix, which the values include, where atoms have lost at least half of their shortest bonds to their own crystal and are bonded to the other: 1 Si of YSi₂ (from Si to Ni).", "warnings": ["The interface has rearranged, moving an atom of Si in YSi₂ by 1.4 Å. The work includes that, and another search could end elsewhere."]}, "run_times": ["structure search with the learned potential PET-MAD and D3 (276 atoms): 447 s on 16 vCPUs (Intel Xeon).", "r²SCAN+rVV10 relaxation of a slab in our DFT code, 3 runs (96 to 276 atoms): 76 to 1,127 s each on 16 vCPUs (AMD EPYC).", "r²SCAN+rVV10 single point of a slab in our DFT code (276 atoms): 507 s on 60 vCPUs (Intel Xeon).", "r²SCAN+rVV10 single point of a slab in our DFT code, 2 runs (96 to 180 atoms): 36 to 299 s each on 16 vCPUs (AMD EPYC, Intel Xeon)."]}